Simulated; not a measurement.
{"formula": "GeTe", "space_group": "R3m", "property": "the elastic constants, and the bulk, shear and Young's moduli", "method": {"name": "small strains, starting from the crystal as relaxed in OFR2", "program": "VASP 6.6.1", "run_in": "OFR2", "as_run": ["VASP strained the relaxed crystal, in OFR2."], "by_quantity": ["bulk modulus: OFR2, Hill's mean"], "in_general": "The cell is strained slightly along each independent direction, its atoms are relaxed, and the elastic constants are read from the stresses, in the ground state's own method and magnetic order. The moduli are Hill's means for a dense polycrystal at 0 K. They say how a perfect crystal gives at first, and nothing of when it yields or breaks. Our DFT code, VASP or ABINIT gives the forces and stresses, and our own scripts fit the constants to them. Outside our DFT code they also relax the atoms, and they correct VASP's stress for its cutoff."}, "notes": ["VASP strained the relaxed crystal, in OFR2."], "caution": "Some of these results are doubtful; see the notes after them.", "values": {"bulk_modulus_in_GPa": 39, "shear_modulus_in_GPa": 30, "Young's_modulus_in_GPa": 72}, "structure": {"cell": {"a": 4.152, "c": 10.633}, "sites": [["Ge", "3a", 0, 0, 0], ["Te", "3a", 0, 0, 0.4704]], "relaxed_in": "OFR2", "starting_structure": "a calculated one from the Materials Project"}, "notes_on_the_results": {"notes": ["Elastic constants in GPa (atoms relaxed under strains of about 1%, x along a and y in the plane of a and b): C₁₁ = 104, C₁₂ = 19.9, C₁₃ = 22.1, C₃₃ = 44.2, C₄₄ = 36.4, C₁₄ = −21.1.", "A polycrystal, by Hill's mean: bulk modulus 39.3 GPa, shear modulus 30.1 GPa, Young's modulus 72.0 GPa, Poisson's ratio 0.19. The crystal is so anisotropic that the mean is only a rough guide, since Reuss's and Voigt's bounds put the shear modulus between 24.8 and 35.4 GPa."]}, "run_times": {"this_calculation": ["The learned potential PET-OMat, finite-difference Hessian to precondition DFT's relaxation, 5 runs (2 atoms): 12 to 14 s each on 4 vCPUs (AMD EPYC), summing to 64 s.", "VASP, OFR2 relaxation in a fixed cell for the elastic constants, 5 runs (2 atoms, 1,024 k-points): from 75 s (3 steps) to 2.6 min (4 steps) on 16 vCPUs, summing to 9.4 min.", "Together these used 2.6 vCPU-hours."]}}